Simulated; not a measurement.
{"material": "amorphous Ge₂₅Ga₂₀As₆Se₄₉", "nominal_atomic_percent": {"As": 6.0, "Ga": 20.0, "Ge": 25.0, "Se": 49.0}, "how_its_cells_were_made": "A learned potential (a NEP) cooled 6 melts of about 100 atoms (starting temperature 1200 K) at 0.7 K/ps, under 0.3 GPa, and another, PET-MAD, annealed them. VASP, in r²SCAN+rVV10 without spin, then relaxed each glass's atoms and volume at 0 K. The melts were cooled under a load, which was chosen to bring six trial glasses near their measured densities. So fast a quench leaves more disorder than a real glass has, and the composition may really crystallise or unmix.", "cell": "Number 4 of 6. One cell's values scatter about the glass's.", "atoms_in_the_cell": {"As": 6, "Ga": 20, "Ge": 25, "Se": 49}, "structure": {"method": "A learned potential's quench, last relaxed in r²SCAN+rVV10 by our DFT code.", "cubic_cell_side_angstrom": 13.773, "positions_angstrom": {"As": [[11.02, 3.29, 1.97], [2.74, 7.97, 9.92], [9.82, 5.41, 1.82], [1.46, 9.45, 8.47], [5.27, 7.45, 10.65], [5.98, 13.47, 12.31]], "Ga": [[11.81, 6.87, 1.49], [3.92, 7.4, 4.14], [10.96, 12.38, 5.8], [1.94, 11.75, 9.18], [7.03, 4.54, 12.34], [4.94, 0.77, 2.8], [2.09, 9.07, 11.94], [0.06, 6.71, 4.77], [4.44, 6.8, 12.96], [1.91, 1.13, 2.73], [7.99, 10.44, 8.69], [12.03, 11.04, 8.47], [8.06, 4.04, 5.66], [2.7, 8.97, 6.48], [2.08, 1.81, 8.56], [8.4, 6.23, 8.83], [13.56, 3.1, 10.64], [10.5, 10.21, 1.17], [5.86, 4.71, 2.4], [2.77, 4.19, 4.7]], "Ge": [[9.74, 8.45, 5.88], [4.08, 2.54, 13.29], [4.35, 10.97, 3.77], [10.16, 3.48, 11.1], [11.74, 1.26, 8.19], [3.26, 4.31, 10.67], [8.42, 10.27, 4.38], [1.43, 5.83, 9.26], [9.43, 2.61, 8.85], [5.34, 11.66, 10.82], [6.21, 9.56, 11.62], [8.18, 0.48, 11.52], [9.8, 12.21, 11.56], [13.35, 4.05, 2.21], [11.52, 7.73, 7.68], [12.38, 11.9, 11.94], [12.47, 13.34, 2.14], [10.48, 2.57, 4.35], [13.48, 9.68, 12.5], [9.78, 6.52, 4.1], [2.35, 11.7, 2.37], [0.51, 10.89, 0.79], [6.9, 12.2, 0.55], [11.01, 5.87, 11.36], [2.78, 5.13, 7.0]], "Se": [[2.97, 4.83, 13.16], [2.55, 13.48, 7.67], [13.4, 12.59, 9.81], [11.47, 8.53, 13.42], [0.8, 13.05, 3.76], [9.61, 12.26, 0.25], [10.5, 4.65, 5.65], [11.78, 1.71, 11.42], [8.65, 2.8, 12.88], [12.86, 10.99, 6.25], [13.61, 2.97, 8.18], [0.01, 13.14, 13.65], [5.41, 8.94, 3.14], [1.7, 8.43, 4.24], [6.49, 6.07, 0.44], [8.52, 9.79, 10.92], [3.34, 13.58, 1.14], [7.81, 8.2, 7.46], [8.25, 1.87, 4.74], [0.19, 6.02, 1.12], [11.98, 7.83, 3.78], [8.91, 8.92, 2.39], [6.05, 2.48, 1.47], [2.92, 11.56, 11.43], [6.44, 9.85, 0.15], [0.26, 4.26, 4.51], [13.65, 6.75, 7.15], [7.48, 4.13, 8.0], [3.54, 5.45, 2.75], [3.4, 1.81, 4.5], [0.87, 2.43, 1.1], [4.33, 7.04, 6.53], [3.98, 3.21, 7.92], [13.46, 5.34, 11.4], [3.87, 10.96, 6.01], [9.82, 12.06, 8.03], [11.72, 9.01, 9.67], [9.69, 12.29, 3.85], [12.48, 10.85, 2.46], [3.04, 8.44, 0.23], [5.43, 3.15, 11.2], [7.73, 0.98, 9.25], [11.9, 1.01, 5.59], [6.0, 12.73, 3.89], [7.95, 6.42, 11.17], [2.01, 2.09, 11.02], [6.93, 5.68, 4.34], [5.89, 11.62, 8.5], [10.76, 5.7, 8.8]]}}, "density": {"method": "The volume that VASP's r²SCAN+rVV10 gave after the learned potential's quench.", "known_error": "It was about 4% under the measured density in 32 chalcogenide glasses and films.", "g_per_cm3": 4.79}, "thermal_conductivity": {"method": "Calculated by the harmonic theory of Allen and Feldman, in r²SCAN+rVV10 without spin, by our plane-wave PAW DFT code. That relaxed the cell's atoms again at its volume, to 0.003 eV/Å, and found its force constants by perturbation theory, at 420 eV and Γ. They were interpolated to 4×4×4 wavevectors, with the long-ranged forces of the Born charges. A mode's diffusivity sums its couplings to the others by the heat flux, and we gave that sum's delta function a Gaussian's standard deviation of 0.46 meV, which is four spacings of the lower half of the modes. The modes have Bose–Einstein statistics, and the structure is frozen at every temperature. Anharmonicity, the long free paths of sound waves, any electrons' heat and a film's interfaces are left out.", "known_error": "It usually reads low, and it failed its check on changes. For about 35 chalcogenide glasses and films at room temperature, it gave a median of about 0.75 of the measured value, and 0.6 to 1.15 for eight in ten. Most bulk selenides read about 0.7, as did Ge₂Sb₂Te₅, the best-measured film, while one laboratory's films and two Te-rich glasses mostly read high. It followed the changes among bulk Ge–Ga–Se glasses, but among like tellurides it did worse than assuming none. Other temperatures are unchecked, and many such glasses soften or crystallise below 600 K.", "at_300_k_w_per_m_k": 0.216, "along_x_y_and_z_at_300_k_w_per_m_k": [0.217, 0.224, 0.207], "by_temperature_w_per_m_k": {"100 K": 0.188, "150 K": 0.204, "200 K": 0.211, "250 K": 0.214, "300 K": 0.216, "400 K": 0.218, "500 K": 0.219, "600 K": 0.22}}, "dielectric_response": {"method": "Perturbation theory in r²SCAN+rVV10 by our DFT code, on one shifted k-point, with the ions' part from the harmonic modes at Γ. One soft mode can dominate that part in a cell.", "known_error": "These weren't checked against measurements, and defect levels in a quenched cell's gap can inflate them. In 99 chalcogenide cells the electronic constant was a median 6% above that of a method in VASP, and the static one 9%. In this cell, the program warned that the k-points may be too few for this response.", "electronic_dielectric_constant": 10.5, "static_dielectric_constant": 26.7, "mean_born_charges_e": {"As": -0.76, "Ga": 2.46, "Ge": 1.86, "Se": -1.86}}, "run_times": ["r²SCAN+rVV10 relaxation, perturbation theory with a field and Allen–Feldman sums in our DFT code (100 atoms): 3,048 s on 16 vCPUs (AMD EPYC)."]}